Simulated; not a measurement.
{"formula": "PbTe", "space_group": "Fm-3m", "property": "the electronic and static permittivities, Born charges and optical vibrations at Γ", "method": {"name": "the dielectric response, starting from the crystal as relaxed in r²SCAN+D4", "program": "our DFT code", "run_in": "r²SCAN+D4", "as_run": ["Our DFT code calculated the response to a field by perturbation theory in r²SCAN, and the vibrations at Γ from displacements in r²SCAN+D4, for the relaxed crystal."], "by_quantity": ["birefringence: r²SCAN, of the electrons alone, at long wavelengths; in size", "electronic permittivity: r²SCAN", "refractive index: r²SCAN, of the electrons alone, at long wavelengths"], "in_general": "Perturbation theory gives the electronic permittivity and, except in most magnets, the Born charges. Where it can't take the ground state's functional, another stands in. Harmonic vibrations give the ions' part. Against measurements, r²SCAN's electronic permittivity was typically 5% off (HSE06's 2%), at worst 31% high or 66% low, and the top frequency 3%. Across 120 crystals, r²SCAN's static permittivity was typically 4% off below 20, and 21% above. Our DFT code gives the electrons' response and force constants. A repeat uses VASP. Our own scripts take slopes where runs give only forces or Berry phases, impose symmetry and sum rules, find the modes, and apply Gonze and Lee's formulas."}, "notes": ["Our DFT code calculated the response to a field by perturbation theory in r²SCAN, and the vibrations at Γ from displacements in r²SCAN+D4, for the relaxed crystal."], "caution": "Some of these results are doubtful; see the notes after them.", "structure": {"cell": {"a": 6.509}, "sites": [["Pb", "4a", 0, 0, 0], ["Te", "4b", 0.5, 0.5, 0.5]], "relaxed_in": "r²SCAN+D4", "starting_structure": "a measured one from the Crystallography Open Database"}, "values": {"electronic_permittivity": "23.23 (in r²SCAN)", "static_permittivity": 432.1, "refractive_index": "4.82 (in r²SCAN)", "birefringence": "0 (in r²SCAN)", "lowest_optical_vibration_at_Γ_in_cm⁻¹": 27, "highest_vibration_at_Γ_without_the_longitudinal_shift_in_cm⁻¹": 27, "highest_vibration_at_Γ_with_the_longitudinal_shift_in_cm⁻¹": 117}, "notes_on_the_results": {"notes": ["Electronic permittivity ε∞, with the ions held: 23.23. Well below the gap and above the vibrations, the mean gives a refractive index of 4.820. In r²SCAN, whose gaps are usually too narrow, the least direct gap is only 1.06 eV, and spin–orbit coupling is left out, so the index and the figures that follow from it may be far off.", "Born charges in e, as means over directions: Pb +5.76, Te −5.76.", "Static permittivity, with the ions free and the cell held: 432. The ions' part comes from the vibration at 27 cm⁻¹, whose kinetic energy is 62% Te and 38% Pb.", "Optical vibrations at Γ, without the longitudinal shift, in cm⁻¹: 27* (×3). Those marked * are infrared-active. With the field that a long polar wave brings, the highest frequency in any direction is 117 cm⁻¹."], "on_the_method": {"caveats": ["In r²SCAN, whose gaps are usually too narrow, the least direct gap is only 1.06 eV, and spin–orbit coupling is left out, so the index and the figures that follow from it may be far off."]}}, "run_times": {"this_calculation": ["Our DFT code, r²SCAN+D4 finite-difference Γ-point phonons with their ground state, 2 runs (2 atoms): 21 s (7×7×7 k-mesh) and 47 s (11×11×11 k-mesh) on 4 vCPUs (Intel Xeon).", "Our DFT code, r²SCAN DFPT permittivity and Born charges with their ground state (2 atoms, 7×7×7 k-mesh, 12×12×12 non-uniform k-mesh for the field's response in a reduced basis): 3.4 min on 4 vCPUs (Intel Xeon).", "Together these used 18 vCPU-minutes."]}}